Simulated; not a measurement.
{"material": "amorphous Sb₃₈S₆₂", "nominal_atomic_percent": {"S": 62.0, "Sb": 38.0}, "how_its_cells_were_made": "A learned potential (a NEP) made 4 melts of about 100 atoms. Molecular dynamics on the forces of r²SCAN+rVV10, by our DFT code at Γ and a low cutoff, cooled them from 1200 to 300 K at 14 K/ps, under 0.3 GPa. The same functional and build, without spin, then relaxed each glass's atoms and volume at 0 K. The load was chosen to bring six trial glasses near their measured densities when a learned potential cooled them. So fast a quench leaves more disorder than a real glass has, and keeps some of its melt's bonds. The composition may really crystallise or unmix.", "cell": "Number 3 of 4. One cell's values scatter about the glass's.", "atoms_in_the_cell": {"S": 62, "Sb": 38}, "structure": {"method": "A quench on DFT's forces, last relaxed in r²SCAN+rVV10 by our DFT code.", "cubic_cell_side_angstrom": 14.166, "positions_angstrom": {"S": [[12.5, 5.82, 0.22], [9.63, 7.52, 9.74], [8.02, 13.65, 7.71], [10.72, 11.25, 7.3], [11.66, 8.81, 0.99], [12.67, 0.99, 2.99], [4.16, 0.24, 5.08], [11.33, 2.44, 8.7], [2.38, 2.86, 10.82], [0.77, 13.18, 5.08], [1.08, 10.81, 1.73], [11.09, 12.27, 2.61], [7.15, 5.9, 11.97], [4.26, 10.17, 9.48], [13.89, 14.15, 8.42], [10.03, 3.47, 2.8], [13.16, 3.01, 12.47], [7.92, 12.5, 3.81], [12.75, 8.73, 8.17], [6.68, 1.59, 2.92], [5.08, 0.78, 9.11], [1.41, 4.16, 1.22], [0.19, 4.54, 2.83], [1.93, 13.25, 11.36], [8.65, 9.43, 12.63], [10.39, 13.38, 10.28], [12.94, 9.68, 4.65], [4.04, 12.25, 0.45], [7.69, 13.11, 0.21], [11.45, 11.65, 13.25], [12.21, 8.28, 11.66], [13.73, 11.1, 10.24], [5.5, 3.41, 6.4], [4.15, 8.86, 1.62], [4.51, 5.4, 0.26], [8.13, 2.9, 0.09], [1.95, 0.31, 1.83], [2.33, 1.89, 7.35], [7.77, 10.81, 9.39], [9.77, 0.47, 4.94], [3.89, 7.09, 11.12], [2.3, 6.34, 6.3], [11.65, 6.29, 3.96], [8.12, 6.47, 4.96], [6.02, 11.95, 3.29], [5.11, 5.98, 3.62], [4.94, 8.87, 5.6], [8.24, 2.26, 10.25], [13.81, 3.49, 6.46], [7.29, 9.76, 7.7], [7.97, 6.74, 1.14], [1.34, 7.61, 0.02], [13.18, 5.55, 9.45], [9.38, 9.33, 3.45], [9.76, 3.9, 13.52], [10.98, 0.63, 14.03], [10.67, 5.54, 7.05], [3.18, 6.48, 8.16], [8.53, 3.3, 6.24], [4.66, 0.76, 12.82], [5.43, 2.59, 12.39], [1.95, 9.9, 7.02]], "Sb": [[11.42, 9.96, 9.87], [13.43, 6.88, 2.34], [2.81, 12.36, 2.67], [6.28, 11.27, 0.93], [2.56, 9.85, 14.16], [4.71, 3.03, 10.08], [10.54, 13.67, 7.78], [6.15, 7.19, 10.09], [2.44, 8.44, 9.5], [6.03, 7.22, 13.8], [8.67, 0.14, 2.19], [10.74, 5.15, 9.46], [2.54, 8.55, 5.13], [11.8, 2.91, 0.48], [13.69, 13.46, 10.83], [12.62, 13.4, 1.05], [10.64, 2.8, 5.11], [7.24, 0.04, 10.04], [6.51, 9.79, 11.29], [2.21, 1.18, 12.62], [9.75, 7.31, 12.19], [7.42, 1.18, 5.63], [13.13, 5.82, 6.94], [3.51, 2.63, 5.27], [13.86, 2.55, 8.75], [10.89, 8.37, 5.13], [13.22, 10.77, 6.84], [5.06, 10.75, 7.19], [10.52, 1.61, 10.94], [7.63, 3.86, 2.37], [9.98, 10.64, 1.13], [0.28, 4.99, 13.16], [0.74, 1.14, 3.81], [5.83, 5.96, 5.91], [7.13, 7.87, 3.21], [13.07, 9.83, 13.4], [2.93, 6.6, 1.72], [2.51, 13.67, 6.83]]}}, "density": {"method": "The volume that r²SCAN+rVV10 gave in our DFT code, after its own quench.", "known_error": "It wasn't checked against measurements of glasses with Sb or Te.", "g_per_cm3": 3.86}, "thermal_conductivity": {"method": "Calculated by the harmonic theory of Allen and Feldman, in r²SCAN+rVV10 without spin, by our plane-wave PAW DFT code. That relaxed the cell's atoms again at its volume, to 0.003 eV/Å, and found its force constants by perturbation theory, at 300 eV and Γ. They were interpolated to 4×4×4 wavevectors, with the long-ranged forces of the Born charges. A mode's diffusivity sums its couplings to the others by the heat flux, and we gave that sum's delta function a Gaussian's standard deviation of 0.48 meV, which is four spacings of the lower half of the modes. The modes have Bose–Einstein statistics, and the structure is frozen at every temperature. Anharmonicity, the long free paths of sound waves, any electrons' heat and a film's interfaces are left out.", "known_error": "It usually reads low, and it failed its check on changes. For about 35 chalcogenide glasses and films at room temperature, it gave a median of about 0.75 of the measured value, and 0.6 to 1.15 for eight in ten. Most bulk selenides read about 0.7, as did Ge₂Sb₂Te₅, the best-measured film, while one laboratory's films and two Te-rich glasses mostly read high. It followed the changes among bulk Ge–Ga–Se glasses, but among like tellurides it did worse than assuming none. Other temperatures are unchecked, and many such glasses soften or crystallise below 600 K. Those checks were on cells that learned potentials had cooled, and none has tested cells that DFT cooled.", "at_300_k_w_per_m_k": 0.194, "along_x_y_and_z_at_300_k_w_per_m_k": [0.214, 0.201, 0.165], "by_temperature_w_per_m_k": {"100 K": 0.154, "150 K": 0.174, "200 K": 0.184, "250 K": 0.19, "300 K": 0.194, "400 K": 0.197, "500 K": 0.199, "600 K": 0.2}}, "dielectric_response": {"method": "Perturbation theory in r²SCAN+rVV10 by our DFT code, on one shifted k-point, with the ions' part from the harmonic modes at Γ. One soft mode can dominate that part in a cell.", "known_error": "These weren't checked against measurements, and defect levels in a quenched cell's gap can inflate them. In 99 chalcogenide cells the electronic constant was a median 6% above that of a method in VASP, and the static one 9%.", "electronic_dielectric_constant": 7.36, "static_dielectric_constant": 20.9, "mean_born_charges_e": {"S": -1.84, "Sb": 3.0}}, "run_times": ["r²SCAN+rVV10 relaxation, perturbation theory with a field and Allen–Feldman sums in our DFT code (100 atoms): 1,460 s on 16 vCPUs (Intel Xeon)."]}